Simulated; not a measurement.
{"series": "N going under CoSi(100)", "what_changes": "the coverage", "about": "These values are gathered from the members' own records, and the series may have further members that aren't given here. A pair of members is compared in the methods that have both. The methods disagree on it if two put it in opposite orders, each by more than any stated margin, and it's otherwise too close to tell if one is within that margin. Signs are counted likewise. A percentage is null where the mean size is within the margin. Agreement between methods doesn't show that they're right.", "quantities": [{"quantity": "the shallow state's energy over that on the face, in eV"}, {"quantity": "the deep state's energy over that on the face, in eV"}, {"quantity": "the barrier from the face to the shallow state, in eV", "methods_and_checks": ["Plane-wave PAW DFT in VASP 6.6.1, with its usual datasets at 450 eV. rev-vdW-DF2 made the structures, from the proposals of the learned potential PET-MAD. RPBE, BEEF-vdW and r²SCAN+rVV10 are single points on those, with all lengths scaled to each one's own lattice. The face is an ideal one, in a small cell with no other defect, and energies are electronic unless they say otherwise. The shallow zone is the first 2 to 3 Å under the face, and the deep one the next as many. The values are for one atom going under, while any others stay on the face. Our check against measurements, mostly quoted ones, had only lone atoms in pure metals, with no halogen and only two on a lattice site. It added the interstitials' zero-point energies. For the deepest H's energy against the enthalpy of solution in the bulk, in 14 cases (H), rev-vdW-DF2 was off by a mean 0.11 eV (24% of their mean size), and by 21% in the changes between them, which met our mark. The first figure is 42% in RPBE, 52% in BEEF-vdW and 23% in r²SCAN+rVV10. For the face's state against the deepest, beside the enthalpy of segregation, in 15 cases (C, S, Si and H), rev-vdW-DF2 was off by a mean 0.29 eV (23% of their mean size), and by 56% in the changes between them, which missed our mark. The first figure is 25% in RPBE, 25% in BEEF-vdW and 30% in r²SCAN+rVV10. Those on a lattice site were off by 0.70 eV (50%) and 0.75 eV (79%), against measurements that we had marked beforehand as weak. For the barriers against measured ones, most of which are of diffusion in the bulk and were set beside the inner hop's, in 15 cases (C, H, N and O), rev-vdW-DF2 was off by a mean 0.24 eV (18% of their mean size), and by 34% in the changes between them, which missed our mark. The first figure is 17% in RPBE, 19% in BEEF-vdW and 19% in r²SCAN+rVV10."], "members": [{"member": "1.3 on each nm²", "note": "The clean slab may be a magnet, as its test with spin gave no usable energy. The top before the deep state may be too high, as another route couldn't be settled in DFT. The search hadn't ended after 117 DFT calculations.", "rev-vdW-DF2": 2.12, "RPBE": 2.22, "BEEF-vdW": 2.3, "r²SCAN+rVV10": 2.49}, {"member": "5.1 on each nm²", "note": "The clean slab may be a magnet, as its test with spin gave no usable energy. The state on the face isn't the lowest that was found. A structure with two guests bonded lies 0.64 eV lower, in rev-vdW-DF2 on the structures' mesh, and such structures weren't sought for themselves. The shallow state is 0.04 eV lower with spin in rev-vdW-DF2, with a moment of 1.9 μB. Every method's energy includes that gain, and the structure wasn't relaxed with it.", "rev-vdW-DF2": 0.66, "RPBE": 0.7, "BEEF-vdW": 0.84, "r²SCAN+rVV10": 0.9}], "agreement": {"margin": 0.05, "all methods": {"on_each_member's_sign": {"agree": 2, "disagree": 0}, "on_each_pair's_order": {"agree": 1, "disagree": 0}}, "RPBE against rev-vdW-DF2": {"on_each_member's_sign": {"agree": 2, "disagree": 0}, "on_each_pair's_order": {"agree": 1, "disagree": 0}, "mean_difference": 0.07, "mean_absolute_difference_as_percent_of_the_mean_size": 5.0, "mean_absolute_difference_in_changes_between_members_as_percent_of_their_mean_size": 4.1}, "BEEF-vdW against rev-vdW-DF2": {"on_each_member's_sign": {"agree": 2, "disagree": 0}, "on_each_pair's_order": {"agree": 1, "disagree": 0}, "mean_difference": 0.18, "mean_absolute_difference_as_percent_of_the_mean_size": 12.9, "mean_absolute_difference_in_changes_between_members_as_percent_of_their_mean_size": 0.0}, "r²SCAN+rVV10 against rev-vdW-DF2": {"on_each_member's_sign": {"agree": 2, "disagree": 0}, "on_each_pair's_order": {"agree": 1, "disagree": 0}, "mean_difference": 0.305, "mean_absolute_difference_as_percent_of_the_mean_size": 21.9, "mean_absolute_difference_in_changes_between_members_as_percent_of_their_mean_size": 8.9}}}, {"quantity": "the barrier from the shallow state to the deep state, in eV", "methods_and_checks": ["Plane-wave PAW DFT in VASP 6.6.1, with its usual datasets at 450 eV. rev-vdW-DF2 made the structures, from the proposals of the learned potential PET-MAD. RPBE, BEEF-vdW and r²SCAN+rVV10 are single points on those, with all lengths scaled to each one's own lattice. The face is an ideal one, in a small cell with no other defect, and energies are electronic unless they say otherwise. The shallow zone is the first 2 to 3 Å under the face, and the deep one the next as many. The values are for one atom going under, while any others stay on the face. Our check against measurements, mostly quoted ones, had only lone atoms in pure metals, with no halogen and only two on a lattice site. It added the interstitials' zero-point energies. For the deepest H's energy against the enthalpy of solution in the bulk, in 14 cases (H), rev-vdW-DF2 was off by a mean 0.11 eV (24% of their mean size), and by 21% in the changes between them, which met our mark. The first figure is 42% in RPBE, 52% in BEEF-vdW and 23% in r²SCAN+rVV10. For the face's state against the deepest, beside the enthalpy of segregation, in 15 cases (C, S, Si and H), rev-vdW-DF2 was off by a mean 0.29 eV (23% of their mean size), and by 56% in the changes between them, which missed our mark. The first figure is 25% in RPBE, 25% in BEEF-vdW and 30% in r²SCAN+rVV10. Those on a lattice site were off by 0.70 eV (50%) and 0.75 eV (79%), against measurements that we had marked beforehand as weak. For the barriers against measured ones, most of which are of diffusion in the bulk and were set beside the inner hop's, in 15 cases (C, H, N and O), rev-vdW-DF2 was off by a mean 0.24 eV (18% of their mean size), and by 34% in the changes between them, which missed our mark. The first figure is 17% in RPBE, 19% in BEEF-vdW and 19% in r²SCAN+rVV10."], "members": [{"member": "1.3 on each nm²", "note": "The clean slab may be a magnet, as its test with spin gave no usable energy. The top before the deep state may be too high, as another route couldn't be settled in DFT. The search hadn't ended after 117 DFT calculations.", "rev-vdW-DF2": 1.69, "RPBE": 1.64, "BEEF-vdW": 1.67, "r²SCAN+rVV10": 1.93}, {"member": "5.1 on each nm²", "note": "The clean slab may be a magnet, as its test with spin gave no usable energy. The state on the face isn't the lowest that was found. A structure with two guests bonded lies 0.64 eV lower, in rev-vdW-DF2 on the structures' mesh, and such structures weren't sought for themselves. The shallow state is 0.04 eV lower with spin in rev-vdW-DF2, with a moment of 1.9 μB. Every method's energy includes that gain, and the structure wasn't relaxed with it.", "rev-vdW-DF2": 2.63, "RPBE": 2.52, "BEEF-vdW": 2.48, "r²SCAN+rVV10": 2.71}], "agreement": {"margin": 0.05, "all methods": {"on_each_member's_sign": {"agree": 2, "disagree": 0}, "on_each_pair's_order": {"agree": 1, "disagree": 0}}, "RPBE against rev-vdW-DF2": {"on_each_member's_sign": {"agree": 2, "disagree": 0}, "on_each_pair's_order": {"agree": 1, "disagree": 0}, "mean_difference": -0.08, "mean_absolute_difference_as_percent_of_the_mean_size": 3.7, "mean_absolute_difference_in_changes_between_members_as_percent_of_their_mean_size": 6.4}, "BEEF-vdW against rev-vdW-DF2": {"on_each_member's_sign": {"agree": 2, "disagree": 0}, "on_each_pair's_order": {"agree": 1, "disagree": 0}, "mean_difference": -0.085, "mean_absolute_difference_as_percent_of_the_mean_size": 3.9, "mean_absolute_difference_in_changes_between_members_as_percent_of_their_mean_size": 13.8}, "r²SCAN+rVV10 against rev-vdW-DF2": {"on_each_member's_sign": {"agree": 2, "disagree": 0}, "on_each_pair's_order": {"agree": 1, "disagree": 0}, "mean_difference": 0.16, "mean_absolute_difference_as_percent_of_the_mean_size": 7.4, "mean_absolute_difference_in_changes_between_members_as_percent_of_their_mean_size": 17.0}}}]}